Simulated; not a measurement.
{"formula": "W6Fe7", "space_group": "R-3m", "property": "magnetic moments under pressure", "method": {"name": "r²SCAN, from cells of slightly less and more volume with the shape and atoms relaxed, at 0 K", "program": "dft", "known_error": "In our tests of r²SCAN on three strongly magnetic metals, the net moment's fall with pressure was within 12% of the measured one in two of them, but three times too small in YFe₂, and in 29 crystals whose d ln m/d ln V was 1 or more, another meta-GGA found no magnetic order in half, and typically differed by a factor of two in the rest."}, "notes": ["The values leave out spin–orbit coupling.", "The remaining notes are on the crystal's structure and ground state.", "r²SCAN puts the magnetic metals Cr, Fe and Co too low in energy beside many of their compounds, so one that has been made can seem unstable, most of all where that element is among its competing phases.", "r²SCAN can give a metal moments that are too large, or that the real one lacks, and can choose the wrong order."], "structure": {"cell": {"a": 4.777, "c": 26.122}, "sites": [["W", "6c", 0, 0, 0.1679], ["W", "6c", 0, 0, 0.3487], ["W", "6c", 0, 0, 0.4521], ["Fe", "3a", 0, 0, 0], ["Fe", "18h", 0.1655, 0.8345, 0.7429]], "relaxed_in": "r²SCAN", "starting_structure": "a calculated one from the Materials Project"}, "values": {"log_moment_slope_with_log_volume": 2.15, "hydrostatic_bulk_modulus_GPa": 221}, "ground_state": {"method": "r²SCAN", "program": "dft", "energy_above_hull_meV_per_atom": 129, "magnetic_order": "antiferromagnetic"}, "notes_on_the_results": {"notes": ["With 2% less and more volume (steps of 0.02 in ln V), and the shape and atoms relaxed, in the same magnetic order, the pressure changes by +4.68 and −4.16 GPa, which is a bulk modulus of 221 GPa. Each 1% of volume changes a by 0.34% and c by 0.32%.", "The integral of the spin density's size, which is 1.41 μB per atom, changes by −4.29% when squeezed and by +4.31% when stretched, so d ln m/d ln V is 2.15."]}, "run_times": {"this_property": ["r²SCAN relaxation in a fixed cell, 5 runs (26 atoms, 289 k-points, spin-polarised): from 3.2 min to 6.6 min (both of those: 3 steps) on 16 vCPUs, summing to 27 min."]}}